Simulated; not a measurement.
{"title": "A matched pair for the selective deposition of Mo: MoO₂Cl₂, with aniline as the inhibitor, on Mo(110) and on nitrided HfO₂", "precursor": "MoO₂Cl₂ [dichlorodioxomolybdenum]", "inhibitor": "aniline", "co-reactant": "H₂ [hydrogen]", "series": ["Selective deposition: MoO₂Cl₂ [dichlorodioxomolybdenum], after aniline, on two surfaces. The first is bare Mo(110), and the second is each member in turn"], "method": "Plane-wave PAW DFT, on periodic slabs. Learned potentials quenched any glass and proposed the poses and paths, and r²SCAN+rVV10 refined the lowest, so it gives the structures, bond lengths and charges. The other functionals' energies are single points on those structures, with hybrids only where the slab has a gap. A lower pose or path may exist, and only a few sorts of first reaction were searched. On a layer those were up to three sorts at what is left of the surface, and one attack on the inhibitor.", "known_errors": "Such calculations failed our test of whether they predict a measured selectivity. A kinetic rule, which we fixed beforehand, turned their energies into a call of growth on one surface, on the other, or with no selectivity. It was right for 22 of 50 published cases (44%), where always saying “no selectivity” is right for 25. Of the 25 selective cases it got 6 and had 3 backwards, and it called 9 of the other 25 selective. Where all the functionals agreed it was right for 19 of 38. On 24 further cases it got 11, as does that same guess. This tests the slabs, the energies and that rule together, and says nothing of any one energy's accuracy. The simpler comparisons of rates that are given here weren't tested themselves, and neither they nor the methods' agreement should be read as a forecast of whether or where a film grows. Each surface is one small, ideal patch, which is taken to stay as it is. A rate is that of the most reactive site that was found, however scarce, so a face with few such sites can seem as reactive as one with many. Steps, grain boundaries, dirt, later reactions, the precursor's decomposition in the gas and the growth of nuclei are left out, so a ratio of first steps' rates isn't a film's selectivity. This method's transition states missed our check against measurements: r²SCAN+rVV10 put 18 of 19, mostly of small molecules on silicon and metals, lower against the gas than experiments do, and was off by 0.38 eV on average (76% of their mean size, or 3.7 decades in a rate at 250 °C), and rev-vdW-DF2 by 0.30 eV (59%). A second check judged r²SCAN+rVV10's mean errors by pass marks that we fixed beforehand. Its measurements are mostly of small molecules, and its desorptions mostly of weakly bound ones, near 200 K. The 55 free-energy barriers to desorption from metals were 22% off, mostly too high, which passes, but is no better than guessing one value for all (rev-vdW-DF2 was 30% off, mostly too low, and misses). Without Au and Ag r²SCAN+rVV10's error is 32%, which would miss. The 31 on bare oxides and graphite were 18% off, which passes (rev-vdW-DF2 was 29% off, and misses). The 20 prefactors of desorption were 1.5 decades off, mostly too high, which only just passes, but is no better than guessing one value for all. The 16 free-energy barriers to a first reaction on metals were 26% off, mostly too low, which misses (rev-vdW-DF2 was 26% off, mostly too low, and misses). The 14 free-energy barriers to a layer's decomposition on metals were 51% off, mostly too high, which misses, and is no better than guessing one value for all (rev-vdW-DF2 was 50% off, and misses). The worst was four times too high, in a perfect layer that left its fragments no free site, and 3 more layers gave no value. The 10 chances that a precursor reacts at a collision were 4.2 decades off, too high in 8, which misses, and is no better than guessing one value for all (rev-vdW-DF2 was 4.0 decades off, too high in 8, and misses). About half of those references are our estimates from the dose that saturates a face, whereas the calculation is for its best site. The 12 chances that H₂ or CH₄ reacts at a collision with a metal were 1.6 decades off, too high in 12, which passes (rev-vdW-DF2 was 1.0 decades off, too high in 10, and passes). The 43 full layers' densities were 27% off, which misses. On metals the outcome was right for 42 of 43 molecules that react on heating, and 18 of 27 that leave whole, which misses. Another 5 of its slowest cases hadn't ended. No rate was checked for a precursor of Mo, Ru or Hf, on a native oxide, or for any precursor on a layer. The nitrided HfO₂ slab isn't in its lowest form. The values here count from the slab as it was prepared, unless they say otherwise. We didn't test whether a state has taken a lower form.", "definitions": "Energies are electronic ones, in eV, with no zero-point term. A binding energy, a top and a reaction energy count from the surface and the molecule apart, and are negative where they lie lower. A reaction's top is its highest saddle, or what stands in for one, and its products may lie higher still. Its barrier is that top above the whole molecule's bound state, as it's given. No barrier was searched between that state and the gas or a path's start, so the desorption barrier is taken as the binding's size. A reaction's values are those of the site where its path was followed, and its product may lie lower at another. A table of the fastest reaction's rates takes each method's own fastest at each temperature. But on a layer each reaction's way in from the gas was followed too, and gives the top where it's the harder step. A layer's loss counts from the intact layer, with any co-reactant apart. It's that of one of the better-held molecules, so a weaker one may go sooner, and the last ones later. A method that has no value for it is given r²SCAN+rVV10's in the fates. Those and the uptakes are a freshly dosed layer's, before any co-reactant. A star marks what is bound to the surface, and ·H a molecule or ligand that has taken up a hydrogen.", "rates": {"about": "Rates are by transition-state theory, from each named method's energies on r²SCAN+rVV10's structures, with a value for each temperature. The spread is the range of the methods' logarithms. rev-vdW-DF2 and optB88-vdW are close kin, so their agreement shows little. Gases are ideal, with their translation, rigid rotation, symmetry number and spin. Calculated vibrations are r²SCAN+rVV10's harmonic ones, of the whole molecule and of the surface's light atoms that it engages. A small imaginary one counts as real, and any under 50 cm⁻¹ is raised to that. Vibrations from the clean face are r²SCAN+rVV10's harmonic ones for the same sort of state without the inhibitor, so they leave out any entropy that crowding takes. Estimated vibrations come from a rule of ours, which turns a gas's rigid motions into soft vibrations and is fitted to calculated ones, so their prefactors are only typical ones. On 919 calculated states, most of them outside that fit, it misses the free energy's thermal part by 12% on average (about 13-fold in a rate at 280 °C), and by far more with bulky ligands, so it's shifted to match a like calculated state where there is one. Every site is taken to cover 0.2 nm², to match the calculated one, to ignore its neighbours and to trap each molecule that strikes it while it's empty. Desorption follows from that by detailed balance. “At once” marks a constant over kT/h, about 10¹³ s⁻¹, where this theory fails and no spread is given. A reaction's rate is how fast an unreacted site is converted for good, if that were its only reaction. A product can fall back until its by-product leaves, or until a further step uses it up, which is assumed to take a second. Only the time that a site spends unreacted is counted, so a rate can exceed that step's. A reaction with no barrier, whose product lies below the bound molecule, is taken straight from the gas, with no wait as that molecule, so its rate is an upper limit. A layer's group that leaves as a molecule counts as lost only once it's in the gas. An H atom that splits off an arriving molecule on a metal is assumed not to return. The rate includes the wait for a molecule, so it can't exceed the collisions, and methods that all reach that limit may still differ on the barrier. Tunnelling, other conformers and a weakly bound molecule's free gliding are left out, so the spread isn't the whole error. These are single steps on an ideal face, and not rates of growth.", "celsius": [250, 400, 550], "pressures_Pa": {"precursor": 10, "inhibitor": 100, "co-reactant": 100}}, "surfaces": {"Mo(110)": {"is": "bare Mo(110)", "work_function_eV": {"r²SCAN+rVV10": 4.74}}, "nitrided HfO₂": {"is": "aminated monoclinic HfO₂(001), with 3.8 bridging NH₂ and 3.8 bridging OH per nm²", "slab's_band_edges_from_the_vacuum_eV": {"r²SCAN+rVV10": {"highest_filled": -6.02, "lowest_empty": -1.75}, "HSE06-D3(BJ)": {"highest_filled": -6.7, "lowest_empty": -1.33}}}}, "precursor_on_the_clean_surfaces": {"Mo(110)": {"cell": "1.12 nm², 64 atoms before the gas, 3×3 k-points and 540 eV", "doubts": ["Some of these results are doubtful; see the notes after them."], "whole_molecule": {"held_by": "4 bonds between its Mo and the face's Mo, 4 bonds between its O and the face's Mo and 5 bonds between its Cl and the face's Mo", "shortest_distances_Å": {"its Mo to the face's Mo": 2.39, "its O to the face's Mo": 1.91, "its Cl to the face's Mo": 2.51}, "its_most_stretched_bond": "Mo–Cl, by 27%", "bader_charge_of_the_bound_molecule_e": -2.42, "binding_energy_eV": {"r²SCAN+rVV10": -5.06, "rev-vdW-DF2": -4.54, "optB88-vdW": -4.52, "spread": "0.54 eV (11%)"}, "vibrations": "calculated", "desorption": {"log10_prefactor_per_second_at_400_C": 17.6, "log10_rate_constant_per_second": {"r²SCAN+rVV10": [-30.1, -19.5, -12.7], "rev-vdW-DF2": [-25.1, -15.5, -9.5], "optB88-vdW": [-24.9, -15.4, -9.4], "spread": [5.2, 4.1, 3.3]}}}, "fastest_reaction_by_r²SCAN+rVV10_at_400_C": {"equation": "MoO₂Cl₂ → MoO₂Cl* + Cl*", "doubts": ["Some of these results are doubtful; see the notes after them."], "sort": "scission of its Mo–Cl bond", "bader_charge_of_the_gas's_atoms_at_its_end_e": -2.71, "reaction_energy_eV": {"r²SCAN+rVV10": -5.98, "rev-vdW-DF2": -5.35, "optB88-vdW": -5.3, "spread": "0.68 eV (11%)"}, "vibrations": "calculated", "notes_on_the_results": {"doubts": ["No barrier was found on the path to its product, so its rate is an upper limit.", "Its reaction energy is that of a lower form of the product, to which no way was calculated."]}}, "log10_rate_of_the_fastest_reaction_per_site_per_second": {"r²SCAN+rVV10": [4.2, 4.2, 4.1], "rev-vdW-DF2": [4.2, 4.2, 4.1], "optB88-vdW": [4.2, 4.2, 4.1], "spread": [0.0, 0.0, 0.0]}, "other_reactions": [{"equation": "MoO₂Cl₂ → MoOCl* + O* + Cl*, in which further bonds part too", "doubts": ["Some of these results are doubtful; see the notes after them."], "r²SCAN+rVV10": {"reaction_energy_eV": -6.15}, "notes_on_the_results": {"doubts": ["Another proposed path, which might be lower, came to nothing in DFT.", "One of its bonds parts where no saddle was located, so its saddle is that of another stage.", "Bonds other than its own changed too, and the energies include that."]}}], "notes_on_the_results": {"doubts": ["The bound molecule has a bond far longer than in the gas (Mo–Cl, by 27%), so it's only loosely called whole.", "The single point of the bound molecule has a force of 0.18 eV/Å, where the run that made its structure had 0.02. That run had no spin, and the single point has moments."]}}, "nitrided HfO₂": {"cell": "1.06 nm², 128 atoms before the gas, 1×1 k-points and 540 eV", "doubts": ["Some of these results are doubtful; see the notes after them."], "whole_molecule": {"held_by": "1 bond between its Mo and the face's O, 1 bond between its Cl and the face's Hf, 1 hydrogen bond between its Cl and the face's H and 2 hydrogen bonds between its O and the face's H", "shortest_distances_Å": {"its Mo to the face's O": 1.98, "its Cl to the face's Hf": 2.71, "its Cl to the face's H": 2.44}, "its_most_stretched_bond": "Mo–Cl, by 17%", "bader_charge_of_the_bound_molecule_e": -0.25, "binding_energy_eV": {"r²SCAN+rVV10": -1.92, "rev-vdW-DF2": -1.52, "optB88-vdW": -1.68, "HSE06-D3(BJ)": -2.14, "ωB97M-V": -2.01, "spread": "0.62 eV (32%)"}, "vibrations": "calculated", "desorption": {"log10_prefactor_per_second_at_400_C": 17.7, "log10_rate_constant_per_second": {"r²SCAN+rVV10": [0.6, 4.4, 6.8], "rev-vdW-DF2": [4.5, 7.4, 9.3], "optB88-vdW": [2.8, 6.2, 8.3], "HSE06-D3(BJ)": [-1.6, 2.8, 5.5], "ωB97M-V": [-0.2, 3.8, 6.3], "spread": [6.1, 4.6, 3.8]}}}, "fastest_reaction_by_r²SCAN+rVV10_at_400_C": {"equation": "N–H* + MoO₂Cl₂ → N–MoO₂Cl* + HCl", "doubts": ["Some of these results are doubtful; see the notes after them."], "sort": "exchange of its Cl with the face's N–H", "lengths_at_its_top_Å": {"H–Cl, forming": 1.38, "Mo–N, forming": 2.11}, "barrier_eV": {"r²SCAN+rVV10": 1.07, "rev-vdW-DF2": 1.09, "optB88-vdW": 1.11, "HSE06-D3(BJ)": 1.24, "ωB97M-V": 1.15, "spread": "0.17 eV (16%)"}, "top_eV": {"r²SCAN+rVV10": -0.85, "rev-vdW-DF2": -0.43, "HSE06-D3(BJ)": -0.9, "ωB97M-V": -0.86}, "reaction_energy_with_the_by_product_in_the_gas_eV": {"r²SCAN+rVV10": -0.62, "rev-vdW-DF2": -0.32, "optB88-vdW": -0.42, "HSE06-D3(BJ)": -0.72, "ωB97M-V": -0.71, "spread": "0.40 eV (65%)"}, "desorption_barrier_of_the_by_product_eV": {"r²SCAN+rVV10": 0.65, "rev-vdW-DF2": 0.54, "optB88-vdW": 0.59, "HSE06-D3(BJ)": 0.6, "ωB97M-V": 0.54, "spread": "0.11 eV (17%)"}, "vibrations": "calculated", "log10_prefactor_per_second_at_400_C": 12.6, "notes_on_the_results": {"doubts": ["One of its bonds parts where no saddle was located, so its saddle is that of another stage."]}}, "log10_rate_of_the_fastest_reaction_per_site_per_second": {"r²SCAN+rVV10": [3.3, 4.1, 3.8], "rev-vdW-DF2": [3.1, 2.4], "optB88-vdW": [3.5, 3.6, 2.9], "HSE06-D3(BJ)": [1.8, 3.9, 3.9], "ωB97M-V": [2.7, 4.1, 3.8]}, "other_reactions": [{"equation": "MoO₂Cl₂ → MoO₂Cl* + Cl*", "doubts": ["Its top is the highest structure on the lowest way through all that DFT's search calculated, and may be no true saddle."], "r²SCAN+rVV10": {"reaction_energy_eV": -1.81}, "notes_on_the_results": {"doubts": ["At 400 °C its product mostly falls back."]}}, {"equation": "O–H* + MoO₂Cl₂ → O–MoO₂Cl* + HCl", "doubts": ["Some of these results are doubtful; see the notes after them."], "r²SCAN+rVV10": {"reaction_energy_with_the_by_product_in_the_gas_eV": -0.73}, "notes_on_the_results": {"doubts": ["Another proposed path, which might be lower, came to nothing in DFT.", "Its saddle is very loose, or another motion's.", "A path with a saddle 0.55 eV lower was passed over, for its poorer product or its other stages."]}}, {"equation": "MoO₂Cl₂ → MoO₂Cl(H)* + Cl*, with what it took from the face in brackets, in which further bonds part too", "doubts": ["Some of these results are doubtful; see the notes after them."], "r²SCAN+rVV10": {"top_eV": -0.69, "reaction_energy_eV": -1.78}, "notes_on_the_results": {"doubts": ["At 400 °C its product mostly falls back.", "Its saddle is very loose, or another motion's.", "Bonds other than its own changed too, and the energies include that.", "A path with a saddle 0.32 eV lower was passed over, for its poorer product or its other stages."]}}], "notes_on_the_results": {"doubts": ["D3's coefficients for Mo switch near these structures, by a step of about 0.11 eV for each such atom, so HSE06-D3(BJ)'s values are less sure."]}}}, "inhibitor_on_the_clean_surfaces": {"Mo(110)": {"cell": "1.12 nm², 64 atoms before the gas, 3×3 k-points and 510 eV", "whole_molecule": {"held_by": "10 bonds between its C and the face's Mo and 1 bond between its N and the face's Mo", "shortest_distances_Å": {"its C to the face's Mo": 2.2}, "its_most_stretched_bond": "C–C, by 5%", "bader_charge_of_the_bound_molecule_e": -0.97, "binding_energy_eV": {"r²SCAN+rVV10": -3.47, "rev-vdW-DF2": -3.16, "optB88-vdW": -2.94, "spread": "0.53 eV (15%)"}, "vibrations": "calculated", "desorption": {"log10_prefactor_per_second_at_400_C": 18.8, "log10_rate_constant_per_second": {"r²SCAN+rVV10": [-14.3, -6.9, -2.2], "rev-vdW-DF2": [-11.3, -4.6, -0.3], "optB88-vdW": [-9.2, -2.9, 1.0], "spread": [5.1, 4.0, 3.2]}}}, "fastest_reaction_by_r²SCAN+rVV10_at_400_C": {"equation": "aniline → NHPh* + H*, by N–H scission", "doubts": ["Some of these results are doubtful; see the notes after them."], "sort": "scission of its N–H bond", "lengths_at_its_top_Å": {"N–H, parting": 1.4}, "bader_charge_of_the_gas's_atoms_at_its_end_e": -1.69, "barrier_eV": {"r²SCAN+rVV10": 0.92, "rev-vdW-DF2": 0.9, "optB88-vdW": 0.92, "spread": "0.02 eV (2%)"}, "top_eV": {"r²SCAN+rVV10": -2.55, "rev-vdW-DF2": -2.26, "optB88-vdW": -2.02, "spread": "0.53 eV (21%)"}, "reaction_energy_eV": {"r²SCAN+rVV10": -3.72, "rev-vdW-DF2": -3.34, "optB88-vdW": -3.16, "spread": "0.56 eV (15%)"}, "vibrations": "calculated", "log10_prefactor_per_second_at_400_C": 13.5, "notes_on_the_results": {"doubts": ["By r²SCAN+rVV10 at 400 °C its H could return within a second, so its rate holds only if that H is carried off.", "Its reaction energy is that of a lower form of the product, to which no way was calculated."]}}, "log10_rate_of_the_fastest_reaction_per_site_per_second": {"r²SCAN+rVV10": [5.3, 5.3, 5.3], "rev-vdW-DF2": [5.3, 5.3, 5.3], "optB88-vdW": [5.3, 5.3, 5.3], "spread": [0.0, 0.0, 0.0]}, "other_reactions": [{"equation": "aniline → C₆H₆N* + H*, by C–H scission", "r²SCAN+rVV10": {"reaction_energy_eV": -3.48}}]}, "nitrided HfO₂": {"cell": "1.06 nm², 128 atoms before the gas, 1×1 k-points and 540 eV", "whole_molecule": {"held_by": "1 bond between its N and the face's Hf and 1 hydrogen bond between its H and the face's O", "shortest_distances_Å": {"its N to the face's Hf": 2.55, "its H to the face's O": 2.04}, "bader_charge_of_the_bound_molecule_e": 0.04, "binding_energy_eV": {"r²SCAN+rVV10": -1.02, "rev-vdW-DF2": -0.82, "optB88-vdW": -0.99, "HSE06-D3(BJ)": -1.09, "ωB97M-V": -1.11, "spread": "0.29 eV (28%)"}, "vibrations": "calculated", "desorption": {"log10_prefactor_per_second_at_400_C": 17.6, "log10_rate_constant_per_second": {"r²SCAN+rVV10": [9.2, 11.1, 12.2], "rev-vdW-DF2": [11.1, 12.5, "at once"], "optB88-vdW": [9.5, 11.3, 12.4], "HSE06-D3(BJ)": [8.5, 10.5, 11.8], "ωB97M-V": [8.3, 10.4, 11.7], "spread": [2.8, 2.1, null]}}}, "fastest_reaction_by_r²SCAN+rVV10_at_400_C": {"equation": "NH₂* + aniline → NHPh* + NH₃", "doubts": ["Its top is the highest structure on the lowest way through all that DFT's search calculated, and may be no true saddle.", "Some of these results are doubtful; see the notes after them."], "sort": "condensation of its N–H with the face's N–H group", "lengths_at_its_top_Å": {"N–H, parting": 1.39, "H–N, forming": 1.23, "Hf–N, forming": 2.32}, "barrier_eV": {"r²SCAN+rVV10": 0.84, "rev-vdW-DF2": 0.8, "optB88-vdW": 0.84, "HSE06-D3(BJ)": 0.87, "ωB97M-V": 1.01, "spread": "0.21 eV (25%)"}, "top_eV": {"r²SCAN+rVV10": -0.18, "rev-vdW-DF2": -0.03, "optB88-vdW": -0.15, "HSE06-D3(BJ)": -0.23, "ωB97M-V": -0.1, "spread": "0.20 eV (111%)"}, "the_same_with_the_product_settled_to_a_lower_form_which_the_rates_do_not_use_eV": {"r²SCAN+rVV10": -0.03, "rev-vdW-DF2": 0.01, "optB88-vdW": -0.08, "HSE06-D3(BJ)": -0.16, "ωB97M-V": -0.08, "spread": "0.17 eV"}, "vibrations": "calculated", "log10_prefactor_per_second_at_400_C": 13.1, "notes_on_the_results": {"doubts": ["An approximate top stands in for its transition state, so its rate is rough."]}}, "log10_rate_of_the_fastest_reaction_per_site_per_second": {"rev-vdW-DF2": [0.9, 0.8, 0.8], "optB88-vdW": [2.1, 1.5], "HSE06-D3(BJ)": [2.8, 2.0], "ωB97M-V": [1.5, 1.3, 1.2]}, "other_reactions": [{"equation": "aniline → NHPh* + H*, by N–H scission", "r²SCAN+rVV10": {"reaction_energy_eV": -0.46}, "notes_on_the_results": {"doubts": ["At 400 °C its product mostly falls back."]}}]}}, "inhibitor_layers": {"Mo(110)": {"form": "a layer of C₆H₆N from aniline, held by N–Mo and C–Mo bonds (aniline → C₆H₆N* + ½ H₂)", "molecules_in_the_cell": 4, "molecules_per_nm2": 2.6, "height_Å": 2.8, "bonds_to_the_face": {"N–Mo": {"for_each_molecule": 2.2, "mean_Å": 2.29}, "C–Mo": {"for_each_molecule": 9.5, "mean_Å": 2.43}}, "share_of_the_face_hidden_from_above": 0.93, "widest_opening_from_above_Å": 1.1, "widest_opening_with_one_missing_Å": 4.7, "energy_of_adding_the_first_eV": {"r²SCAN+rVV10": -3.3, "rev-vdW-DF2": -3.06, "optB88-vdW": -2.84, "spread": "0.46 eV (14%)"}, "loss_by_H₂": {"equation": "C₆H₆N* + H₂ → aniline + H*", "doubts": ["Some of these results are doubtful; see the notes after them."], "top_eV": {"r²SCAN+rVV10": 1.12, "rev-vdW-DF2": 1.14, "optB88-vdW": 1.23, "spread": "0.11 eV (10%)"}, "note": "In r²SCAN+rVV10 its top is crossed far faster than this, and the rate is set by the escape of what leaves.", "reaction_energy_with_the_by_product_adsorbed_eV": {"r²SCAN+rVV10": -0.27, "rev-vdW-DF2": -0.11, "optB88-vdW": -0.04, "spread": "0.23 eV (85%)"}, "reaction_energy_with_the_by_product_in_the_gas_eV": {"r²SCAN+rVV10": 2.42, "rev-vdW-DF2": 2.2, "optB88-vdW": 2.02, "spread": "0.40 eV (17%)"}, "the_same_with_the_product_settled_to_a_lower_form_which_the_rates_do_not_use_eV": {"r²SCAN+rVV10": 2.03, "rev-vdW-DF2": 1.83, "optB88-vdW": 1.66, "spread": "0.37 eV (18%)"}, "vibrations": "calculated", "notes_on_the_results": {"doubts": ["A stretch of its way has no located saddle, and a higher one may lie there.", "One of its bonds parts where no saddle was located, so its saddle is that of another stage.", "The layer is crowded, in that its weakest molecule gains 0.5 eV less than a lone one in r²SCAN+rVV10. Any one molecule's loss can relieve that, so a fast loss may only thin the layer."]}}}, "nitrided HfO₂": {"form": "a layer of C₆H₆N from aniline, held by N–Hf bonds, in place of some of the face's NH₂ (aniline + NH₂* → C₆H₆N* + NH₃)", "molecules_in_the_cell": 4, "molecules_per_nm2": 3.8, "height_Å": 5.1, "bonds_to_the_face": {"N–Hf": {"for_each_molecule": 2.0, "mean_Å": 2.28}}, "share_of_the_face_hidden_from_above": 0.88, "widest_opening_from_above_Å": 0.9, "widest_opening_with_one_missing_Å": 4.9, "face's_protons_left_in_the_cell": {"O–H": 4}, "energy_of_adding_the_first_eV": {"r²SCAN+rVV10": -0.04, "rev-vdW-DF2": 0.01, "optB88-vdW": -0.08, "HSE06-D3(BJ)": -0.16, "ωB97M-V": -0.08, "spread": "0.17 eV"}, "loss_by_heat": {"equation": "C₆H₆N* + H* → aniline", "top_eV": {"r²SCAN+rVV10": 0.87, "rev-vdW-DF2": 0.77, "optB88-vdW": 0.76, "HSE06-D3(BJ)": 0.9, "ωB97M-V": 0.93, "spread": "0.17 eV (20%)"}, "note": "In r²SCAN+rVV10 its top is crossed far faster than this, and the rate is set by the escape of what leaves.", "reaction_energy_with_the_by_product_adsorbed_eV": {"r²SCAN+rVV10": 0.03, "rev-vdW-DF2": -0.06, "optB88-vdW": -0.12, "HSE06-D3(BJ)": 0.1, "ωB97M-V": -0.03, "spread": "0.22 eV"}, "reaction_energy_with_the_by_product_in_the_gas_eV": {"r²SCAN+rVV10": 1.73, "rev-vdW-DF2": 1.43, "optB88-vdW": 1.64, "HSE06-D3(BJ)": 1.88, "ωB97M-V": 1.82, "spread": "0.45 eV (26%)"}, "vibrations": "calculated", "log10_rate_per_molecule_per_second": {"r²SCAN+rVV10": [5.7, 7.8], "rev-vdW-DF2": [4.7, 7.5, 9.1], "optB88-vdW": [2.1, 5.6, 7.8], "HSE06-D3(BJ)": [1.0, 4.8, 7.1], "ωB97M-V": [1.1, 4.8, 7.1]}}}}, "precursor_on_a_full_layer": {"Mo(110)": {"cell": "1.54 nm², with 140 atoms in the slab and its layer, 2×2 k-points and a cutoff of 540 eV", "doubts": ["Some of these results are doubtful; see the notes after them."], "whole_molecule": {"held_by": "the charge that it has traded with the surface, with hydrogen bonding of its O to an inhibitor's H", "shortest_distances_Å": {"its O to an inhibitor's H": 1.97}, "height_of_its_Mo_above_the_undisturbed_layer's_highest_heavy_atom_Å": 2.9, "bader_charge_of_the_bound_molecule_e": -0.64, "binding_energy_eV": {"r²SCAN+rVV10": -1.15, "rev-vdW-DF2": -0.97, "optB88-vdW": -1.16, "spread": "0.19 eV (17%)"}, "vibrations": "estimated", "desorption": {"log10_prefactor_per_second_at_400_C": 16.4, "log10_rate_constant_per_second": {"r²SCAN+rVV10": [6.7, 8.9, 10.3], "rev-vdW-DF2": [8.4, 10.2, 11.3], "optB88-vdW": [6.6, 8.8, 10.2], "spread": [1.8, 1.4, 1.1]}}}, "fastest_reaction_by_r²SCAN+rVV10_at_400_C": {"equation": "[C₆H₅N]H* + MoO₂Cl₂ → [C₆H₅N]MoO₂Cl* + HCl, where the inhibitor's group is in square brackets", "sort": "an attack at the inhibitor's own N–H", "lengths_at_its_top_Å": {"N–H, parting": 1.59, "H–Cl, forming": 1.43, "Mo–N, forming": 1.98}, "barrier_eV": {"r²SCAN+rVV10": 1.6, "rev-vdW-DF2": 1.59, "optB88-vdW": 1.64, "spread": "0.05 eV (3%)"}, "top_eV": {"r²SCAN+rVV10": 0.45, "rev-vdW-DF2": 0.62, "optB88-vdW": 0.48, "spread": "0.17 eV (38%)"}, "reaction_energy_with_the_by_product_in_the_gas_eV": {"r²SCAN+rVV10": 0.08, "rev-vdW-DF2": 0.19, "optB88-vdW": 0.11, "spread": "0.11 eV"}, "desorption_barrier_of_the_by_product_eV": {"r²SCAN+rVV10": 0.6, "rev-vdW-DF2": 0.52, "optB88-vdW": 0.55, "spread": "0.08 eV (13%)"}, "vibrations": "estimated", "log10_prefactor_per_second_at_400_C": 11.5}, "log10_rate_of_the_fastest_reaction_per_site_per_second": {"r²SCAN+rVV10": [-3.3, -5.0, -4.3], "rev-vdW-DF2": [-7.8, -6.3, -5.3], "optB88-vdW": [-6.5, -5.3, -4.5], "spread": [4.5, 1.3, 1.0]}, "other_reactions": [{"equation": "MoO₂Cl₂ → MoOCl₂* + O*", "doubts": ["Some of these results are doubtful; see the notes after them."], "r²SCAN+rVV10": {"reaction_energy_eV": -1.22}, "notes_on_the_results": {"doubts": ["At 400 °C its product mostly falls back.", "The search moved inhibitors by up to 1.8 Å across the face, and the energies include that. No barrier to those moves was calculated, so the layer may block more than this shows."]}}], "notes_on_the_results": {"doubts": ["The bound precursor is partly or wholly an ion, with no bond to the face or the layer. Such ions repel, so this binding holds only for about one to a cell, and doesn't show that they would fill the sites. No hybrid checked that transfer of charge, which semilocal functionals tend to overstate."]}}, "nitrided HfO₂": {"note": "These take the layer as given, though r²SCAN+rVV10 doesn't show it to stay at 250 or 400 or 550 °C.", "cell": "1.06 nm², with 168 atoms in the slab and its layer, 1×1 k-points and a cutoff of 540 eV", "doubts": ["Some of these results are doubtful; see the notes after them."], "not_searched": ["The layer leaves no site for exchange of its Cl with the face's N–H.", "The clean face's reaction MoO₂Cl₂ → MoO₂Cl(H)* + Cl*, with what it took from the face in brackets, in which further bonds part too wasn't searched here.", "The clean face's reaction MoO₂Cl₂ → MoO₂Cl* + Cl* wasn't searched here."], "whole_molecule": {"held_by": "no bond or hydrogen bond, going by distances", "shortest_distances_Å": {"its Mo to an inhibitor's C": 3.41}, "height_of_its_Mo_above_the_undisturbed_layer's_highest_heavy_atom_Å": 0.8, "bader_charge_of_the_bound_molecule_e": -0.06, "binding_energy_eV": {"r²SCAN+rVV10": -0.61, "rev-vdW-DF2": -0.41, "optB88-vdW": -0.64, "HSE06-D3(BJ)": -0.72, "spread": "0.31 eV (51%)"}, "vibrations": "estimated", "desorption": {"log10_prefactor_per_second_at_400_C": 16.4, "log10_rate_constant_per_second": {"r²SCAN+rVV10": [11.9, 13.0, "at once"], "rev-vdW-DF2": ["at once", "at once", "at once"], "optB88-vdW": [11.6, 12.7, "at once"], "HSE06-D3(BJ)": [10.8, 12.1, 12.9]}}}, "fastest_reaction_by_r²SCAN+rVV10_at_400_C": {"equation": "[C₆H₆N]* + MoO₂Cl₂ → Cl* + [C₆H₆N]MoO₂Cl, where the inhibitor's group is in square brackets", "doubts": ["Some of these results are doubtful; see the notes after them."], "sort": "an attack at the N that anchors the inhibitor, with a ligand going to the face's Hf", "lengths_at_its_top_Å": {"Mo–Cl, parting": 2.37, "Mo–N, forming": 2.61, "Cl–Hf, forming": 4.51}, "barrier_eV": {"r²SCAN+rVV10": 1.0, "rev-vdW-DF2": 1.15, "optB88-vdW": 1.14, "HSE06-D3(BJ)": 1.22, "spread": "0.22 eV (22%)"}, "top_eV": {"r²SCAN+rVV10": 0.39, "rev-vdW-DF2": 0.74, "optB88-vdW": 0.5, "HSE06-D3(BJ)": 0.5, "spread": "0.35 eV (90%)"}, "reaction_energy_with_the_by_product_in_the_gas_eV": {"r²SCAN+rVV10": 0.2, "rev-vdW-DF2": 0.15, "optB88-vdW": 0.32, "HSE06-D3(BJ)": 0.26, "spread": "0.17 eV (85%)"}, "vibrations": "estimated", "log10_prefactor_per_second_at_400_C": 11.8, "notes_on_the_results": {"doubts": ["Its saddle is so flat that the precursor's and the reacting atoms' vibrations show no unstable mode, so it may be only a shoulder.", "The surface without what leaves was built afresh from the undisturbed layer, which gave a lower form than the search's own. No path to that form was searched.", "Other bonds changed too, or an inhibitor was pushed up, and the energies include that."]}}, "log10_rate_of_the_fastest_reaction_per_site_per_second": {"r²SCAN+rVV10": [-5.5, -4.4, -3.7], "rev-vdW-DF2": [-8.9, -7.1, -5.9], "optB88-vdW": [-6.6, -5.3, -4.4], "HSE06-D3(BJ)": [-6.5, -5.3, -4.4], "spread": [3.4, 2.7, 2.2]}, "notes_on_the_results": {"doubts": ["D3's coefficients for Mo switch near these structures, by a step of about 0.15 eV for each such atom, so HSE06-D3(BJ)'s values are less sure."]}}}, "precursor_on_a_layer_with_one_molecule_missing": {"Mo(110)": {"cell": "1.54 nm², with 127 atoms in the slab and its layer, 2×2 k-points and a cutoff of 540 eV", "not_searched": ["No further reaction was searched, since in the learned potential the precursor reacts freely with the face itself."], "whole_molecule": {"held_by": "bonding of its Mo to the face's Mo, bonding of its O to the face's Mo and bonding of its Cl to the face's Mo", "shortest_distances_Å": {"its Mo to the face's Mo": 2.38, "its O to the face's Mo": 2.07}, "height_of_its_Mo_above_the_undisturbed_layer's_highest_heavy_atom_Å": -0.3, "bader_charge_of_the_bound_molecule_e": -2.29, "binding_energy_eV": {"r²SCAN+rVV10": -5.66, "rev-vdW-DF2": -5.1, "optB88-vdW": -5.16, "spread": "0.56 eV (10%)"}, "vibrations": "estimated", "desorption": {"log10_prefactor_per_second_at_400_C": 18.2, "log10_rate_constant_per_second": {"r²SCAN+rVV10": [-35.3, -23.4, -15.8], "rev-vdW-DF2": [-29.9, -19.2, -12.4], "optB88-vdW": [-30.5, -19.6, -12.8], "spread": [5.4, 4.2, 3.4]}}}, "fastest_reaction_by_r²SCAN+rVV10_at_400_C": {"equation": "MoO₂Cl₂ → MoO₂Cl* + Cl*", "doubts": ["Some of these results are doubtful; see the notes after them."], "sort": "scission of its Mo–Cl bond", "lengths_at_its_top_Å": {"Mo–Cl, parting": 2.71}, "barrier_eV": {"r²SCAN+rVV10": 0.11, "rev-vdW-DF2": 0.15, "optB88-vdW": 0.15, "spread": "0.04 eV (36%)"}, "top_eV": {"r²SCAN+rVV10": -5.55, "rev-vdW-DF2": -4.96, "optB88-vdW": -5.02, "spread": "0.59 eV (11%)"}, "reaction_energy_eV": {"r²SCAN+rVV10": -5.62, "rev-vdW-DF2": -5.02, "optB88-vdW": -5.02, "spread": "0.60 eV (11%)"}, "vibrations": "from the clean face and estimated", "log10_prefactor_per_second_at_400_C": 13.2, "notes_on_the_results": {"doubts": ["By r²SCAN+rVV10 at 400 °C its product mostly falls back, so its rate rests on the assumed further step, and would be higher if that is quicker, as when its parts move apart on the metal or one of them desorbs."]}}, "log10_rate_of_the_fastest_reaction_per_site_per_second": {"r²SCAN+rVV10": [-0.4, -0.3, -0.3], "rev-vdW-DF2": [-0.8, -0.6, -0.5], "optB88-vdW": [-1.3, -1.0, -0.8], "spread": [0.9, 0.7, 0.5]}}, "nitrided HfO₂": {"note": "These take the layer as given, though r²SCAN+rVV10 doesn't show it to stay at 250 or 400 or 550 °C.", "cell": "1.06 nm², with 158 atoms in the slab and its layer, 1×1 k-points and a cutoff of 540 eV", "doubts": ["Some of these results are doubtful; see the notes after them."], "not_searched": ["The clean face's reaction MoO₂Cl₂ → MoO₂Cl(H)* + Cl*, with what it took from the face in brackets, in which further bonds part too wasn't searched here.", "The clean face's reaction MoO₂Cl₂ → MoO₂Cl* + Cl* wasn't searched here."], "whole_molecule": {"held_by": "bonding of its Mo to the face's O, bonding of its Cl to the face's Hf, bonding of its O to the face's Hf, bonding of its Mo to the face's N, hydrogen bonding of its O to an inhibitor's H and hydrogen bonding of its Cl to the face's H", "shortest_distances_Å": {"its O to the face's Hf": 2.49, "its Cl to the face's Hf": 2.8, "its Mo to the face's O": 2.03}, "height_of_its_Mo_above_the_undisturbed_layer's_highest_heavy_atom_Å": -2.6, "bader_charge_of_the_bound_molecule_e": -0.21, "binding_energy_eV": {"r²SCAN+rVV10": -1.58, "rev-vdW-DF2": -1.14, "optB88-vdW": -1.39, "HSE06-D3(BJ)": -1.66, "ωB97M-V": -1.74, "spread": "0.60 eV (38%)"}, "vibrations": "estimated", "desorption": {"log10_prefactor_per_second_at_400_C": 18.6, "log10_rate_constant_per_second": {"r²SCAN+rVV10": [3.5, 6.9, 9.0], "rev-vdW-DF2": [7.8, 10.2, 11.7], "optB88-vdW": [5.4, 8.4, 10.2], "HSE06-D3(BJ)": [2.7, 6.3, 8.5], "ωB97M-V": [2.0, 5.7, 8.1], "spread": [5.8, 4.5, 3.6]}}}, "fastest_reaction_by_r²SCAN+rVV10_at_400_C": {"doubts": ["Some of these results are doubtful; see the notes after them."], "sort": "an attack at the N that anchors the inhibitor, with a ligand going to the face's Hf", "reaction_energy_with_the_by_product_in_the_gas_eV": {"r²SCAN+rVV10": 0.07, "rev-vdW-DF2": 0.02, "optB88-vdW": 0.15, "HSE06-D3(BJ)": 0.13, "ωB97M-V": 0.16, "spread": "0.14 eV"}, "vibrations": "estimated", "notes_on_the_results": {"doubts": ["Its energy rises all the way to its products, with no transition state.", "The surface without what leaves was built afresh from the undisturbed layer, which gave a lower form than the search's own. No path to that form was searched.", "Other bonds changed too, or an inhibitor was pushed up, and the energies include that."]}}, "log10_rate_of_the_fastest_reaction_per_site_per_second": {"r²SCAN+rVV10": [4.0, 4.0, 4.0], "rev-vdW-DF2": [4.2, 4.1, 3.8], "optB88-vdW": [3.6, 3.8, 3.8], "HSE06-D3(BJ)": [3.8, 3.9, 3.9], "ωB97M-V": [4.2, 4.1, 3.8], "spread": [0.6, 0.3, 0.2]}, "other_reactions": [{"doubts": ["Some of these results are doubtful; see the notes after them."], "r²SCAN+rVV10": {"reaction_energy_with_the_by_product_in_the_gas_eV": -0.44}, "notes_on_the_results": {"doubts": ["Its saddle wasn't followed down to the reactants and the products."]}}], "notes_on_the_results": {"doubts": ["D3's coefficients for Mo switch near these structures, by a step of about 0.13 eV for each such atom, so HSE06-D3(BJ)'s values are less sure."]}}}, "comparison": {"about": "These are calculated steps on ideal slabs, and no forecast of whether or where a film grows, even where the methods agree. A rule that we built on such steps called 22 of 50 published cases of selective deposition rightly (44%), where always saying “no selectivity” gets 25. What follows comes from the same states as the rates above. The precursor's uptake is how often an empty site gains it for at least a second. Where the bound molecule stays that long, every collision is assumed to count, less any that a calculated saddle before that state turns back. Otherwise it's the collisions times the chance of its likeliest reaction that leaves its central atom there. It has a range where a product can fall back or carry that atom off, or where the whole molecule, if it ignored its neighbours, would fill most sites but leaves within a second, as the further step that uses that state up takes a second or no time. Where r²SCAN+rVV10 has a by-product leave within that second, its calculated exit is the further step, and gives no range. By our own criterion the inhibitor stays where a lone molecule takes the layer's form within 100 s at 100 Pa, and then can't return to the gas within a second. A form that loses an H to a metal, or an acidic one to a bare metallic nitride's N or a metal's adsorbed O (whose hop to the metal is assumed), stays instead unless it's over 0.2 eV uphill in free energy, with that H adsorbed or gone as H₂ at 0.1 Pa, and always where we lack the H's energy. The layer is then taken to be complete, unless heat removes one of its molecules, or takes one over the top of a scission on a metal (other than a β hydrogen's), within a second, which may only thin it, and the precursor then has no rate. Nor has it where a form that wouldn't last crosses such a top, or loses one of two fragments other than H, sooner than it returns to the gas. Otherwise, where no form stays the surface is taken to be clean, though a few molecules may still break there, and where only another form does, whose layer wasn't calculated, the precursor has no rate. A layer is full by our own cut-off on what a further molecule gains, and a missing molecule's site is as it was before the inhibitor came. Further bonds, cross-links and reactions of a molecule's leftover ligands are left out, and only a few sorts of loss were searched. A form that has given off a by-product is assumed not to return, though on a hydroxylated oxide it might, by taking a neighbouring OH's proton.", "the_inhibitor's_fate": {"Mo(110)": {"note": "These leave out its decomposition, which has no calculated rate.", "r²SCAN+rVV10": ["stays unless it decomposes", "stays unless it decomposes", "stays unless it decomposes"], "rev-vdW-DF2": ["stays unless it decomposes", "stays unless it decomposes", "stays unless it decomposes"], "optB88-vdW": ["stays unless it decomposes", "stays unless it decomposes", "stays unless it decomposes"]}, "nitrided HfO₂": {"r²SCAN+rVV10": ["thins or decomposes", "thins or decomposes", "thins or decomposes"], "rev-vdW-DF2": ["thins or decomposes", "thins or decomposes", "thins or decomposes"], "optB88-vdW": ["thins or decomposes", "thins or decomposes", "thins or decomposes"], "HSE06-D3(BJ)": ["thins or decomposes", "thins or decomposes", "thins or decomposes"], "ωB97M-V": ["thins or decomposes", "thins or decomposes", "thins or decomposes"]}}, "log10_of_the_precursor's_uptake_on_Mo(110)_over_that_on_nitrided HfO₂": {"without the inhibitor": {"r²SCAN+rVV10": [0.0, 0.0, 0.3], "rev-vdW-DF2": [0.9, "0.0 to 1.8", "0.2 to 2.3"], "optB88-vdW": [0.1, 0.6, "0.0 to 1.2"], "spread": [0.9, 1.8, 2.0]}}, "at_400_C": {"the inhibitor": "By r²SCAN+rVV10, on Mo(110) the inhibitor stays unless it decomposes, and on nitrided HfO₂ it thins or decomposes. On Mo(110) no rate is given for the layer's loss by heat. On nitrided HfO₂ the inhibitor's own barrier is rough, as its top is no saddle. On nitrided HfO₂ heat removes a better-held molecule of the layer in about 10^-6 s (C₆H₆N* + H* → aniline, +1.7 eV). What that leaves can differ from the calculated gap. The film's own surface is like Mo(110), so in this model further doses of the inhibitor would fare on the film as they do there.", "without the inhibitor": "By r²SCAN+rVV10, on Mo(110) the precursor binds by 5.1 eV and stays, and is assumed to be taken up at every collision, which is an upper limit, as any barrier on its way in is left out. On Mo(110) its bound state already has a bond far longer than in the gas, and so is partly reacted. On nitrided HfO₂ the precursor is taken up by reacting (N–H* + MoO₂Cl₂ → N–MoO₂Cl* + HCl), at about 10^4 s⁻¹. On nitrided HfO₂ part of that reaction's way has no calculated top, so the rate may be too high. Its calculated uptake is within tenfold on the two by r²SCAN+rVV10 and optB88-vdW, but left undecided between the two by rev-vdW-DF2. It's over 1 s⁻¹ on both by all 3 methods."}}, "run_times": {"about": "Measured hours of all the calculations that this pair draws on, most of which other records share. A card is a GPU.", "programs": ["dft", "dft", "PET-MAD-S 1.6.0", "simple-dftd3 1.7"], "r²SCAN+rVV10": {"core_hours": 1543.52, "card_hours": 0.94}, "rev-vdW-DF2": {"core_hours": 160.26}, "optB88-vdW": {"core_hours": 157.33}, "HSE06-D3(BJ)": {"core_hours": 285.06}, "ωB97M-V": {"core_hours": 573.0}, "searches, and other runs": {"core_hours": 549.58, "card_hours": 0.39}}}